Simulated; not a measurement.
{"step": "CH3CH2I* → CH3CHI* + H*", "covered_by": "O*, 10 in the cell, or 9.8 a nm²", "face": "Ru(0001)", "about": "Part of a network of reactions for the thermal atomic layer deposition of Ru on itself. The slab was cut from the crystal at rev-vdW-DF2's lattice (a = 2.711, c = 4.276 Å), and is 6.4 Å thick, with its lowest 50% of atoms held. In rev-vdW-DF2's tests of this slab with Cl, CO and an adatom, a finer k-mesh than the energies' moved an energy of adsorption by up to 0.01 eV (0.5%), a wider cell (where the site was the same) by 0.01 eV (0.6%), and more held layers by 0.07 eV (3.3%), where the percentages are of those energies' mean size.", "method": "Plane-wave PAW DFT in our DFT code. rev-vdW-DF2 made the structures and vibrations, from starts that learned potentials proposed, and r²SCAN+rVV10, optB88-vdW and RPBE are single points on those structures. optB88-vdW is close kin to rev-vdW-DF2, so their agreement shows little. RPBE has no dispersion, so it binds large fragments too weakly, to the slab and to each other. A star marks what is adsorbed. Energies are electronic, with no zero-point energy unless they say so. PET-MAD ran with D3 dispersion. The slab is Ru64, with its lowest 32 atoms held, in a cell of 1.02 nm² by 25 Å, with a dipole correction. Its k-mesh is 2×2 shifted for structures and 3×3 shifted for energies, which are extrapolated from a Gaussian smearing of 0.2 eV. Each energy had a search for lower electronic states. rev-vdW-DF2's also tested for a magnet, and the other methods have spin only where it found one. In a bond or a structure the slab's atoms are marked (s) and the layer's (l), and z is from the slab's highest atom under the layer alone. Atoms count as bonded within 1.22 times the sum of their covalent radii plus 0.1 Å, and hollows of different stacking aren't told apart. Wavenumbers are with the slab held still, so by the reduced mass the stretch of a bond to one of its atoms is too low, by up to about half where that atom is much the lighter. The layer is held still too, so the stretch of a heavy atom's bond to one of its light atoms can be several times too low. The layer's copies are spectators, and whatever the equation names is added to them. Every structure has that same count, which stay whole on the slab but are arranged anew, and its energy is taken against the layer alone, as its own search arranged it, which needn't be the lowest way. What is added can squeeze the spectators into the rest of a small cell, which can cost more than on a wide face at this coverage. Only a metal atom that is added, bare or in a complex, may bond to spectators, and not if one of its ligands is their like. Any other bond to one counts as another species, and so as another step. Whether such a layer would form, or last at a process's temperature, isn't tested here. Each reactant and product is at its lowest found, in a cell of its own with the whole layer.", "the_layer_alone_in_rev-vdW-DF2": {"copies_by_their_bonds": {"O to 3 Ru": 10}}, "search": "The learned potential PET-MAD began 18 scans and 40 guesses with the bonds half made, tried tops in 80 further arrangements of the spectators, and refined the lowest. DFT tried 3 of its lowest paths, and a lower one may exist. Moves between sites, of the spectators too, are taken to be faster than the step.", "known_errors": ["Against 15 barriers of small molecules on Ru, Rh, Ir and NiAl, derived from measurements (three are those of functionals that match molecular beams, one of them RPBE), the mean absolute error was 0.41 eV (46% of the mean size) in rev-vdW-DF2, 0.50 (55%) in r²SCAN+rVV10, 0.35 (39%) in optB88-vdW and 0.16 (18%) in RPBE. On average rev-vdW-DF2 put the 7 from the gas 0.56 eV (77%) too low, the 5 splittings on the surface 0.29 eV (31%) too low and the 3 recombinations 0.28 eV (22%) too high. In rev-vdW-DF2, 29 differences between them of over 0.2 eV (0.87 on average) were 58% off, and 86% had the right sign. So rev-vdW-DF2 missed our pass mark (0.2 eV and 25%, with differences under 50% off and 85% right in sign). RPBE met it. Trends between faces are barely tested. No measured case had a halogen, a precursor or a large ligand, or was on Mo or a silicide.", "That check is of clean faces. Among spectators only two values were checked, water's binding among O on Ru and CO's barrier to burning among O on Rh (with 0.44 of a layer, against the measured 0.5), and the mean absolute error was 0.18 eV (20% of the mean size) in rev-vdW-DF2, 0.33 (37%) in r²SCAN+rVV10, 0.18 (21%) in optB88-vdW and 0.27 (30%) in RPBE. These are too few for a pass.", "A lower arrangement may exist. A fragment that is no step's reactant has seldom had such a start.", "Of 161 random states and tops on covered faces, a search twice as long from another seed found one lower by over 0.1 eV for 29 (18%), by 1.12 eV at most, and only a higher one for 25. It found one for 1 of the 2 that had none.", "In 14 random cases with no spin in the narrower cells, VASP's r²SCAN+rVV10 gave the saddles' heights over their two ends within 0.008 eV of this program's on average (1.0% of their mean size), and 0.04 eV at worst."], "outcome": "The top is a saddle that was converged on DFT's forces, with a negative curvature along its mode. DFT relaxations from its two sides gave the structures before and after it. Those could stop at 0.05 eV/Å, so either may be a shelf and no true minimum.", "top_above_the_reactants_eV": {"covered": {"rev-vdW-DF2": 1.34, "r²SCAN+rVV10": 1.29, "optB88-vdW": 1.47, "RPBE": 1.79, "range": "0.50 eV, 34% of their mean size (0.18 eV without RPBE)"}}, "top_above_the_free_molecule_eV": {"covered": {"rev-vdW-DF2": 0.11, "r²SCAN+rVV10": -0.16, "optB88-vdW": 0.16, "RPBE": 1.67, "range": "1.83 eV, 349% of their mean size (0.32 eV without RPBE)", "signs": "differ"}}, "top_above_the_products_eV": {"covered": {"rev-vdW-DF2": 0.8, "r²SCAN+rVV10": 0.92, "optB88-vdW": 0.75, "RPBE": 0.72, "range": "0.20 eV, 25% of their mean size (0.17 eV without RPBE)"}}, "reaction_energy_eV": {"covered": {"rev-vdW-DF2": 0.54, "r²SCAN+rVV10": 0.37, "optB88-vdW": 0.72, "RPBE": 1.07, "range": "0.70 eV, 104% of their mean size (0.35 eV without RPBE)", "signs": "agree"}}, "rates": {"about": "By transition-state theory, at kT/h over the highest in free energy of the top and the two sides, with no tunnelling, diffusion or count of equivalent paths. Where two fragments meet, a constant is per site, and is to be multiplied by both coverages. The adsorbate's atoms vibrate harmonically on a rigid slab, with imaginary modes and those under 50 cm⁻¹ raised to that, which understates the entropy of what is loosely bound. They leave out the layer's own vibrations and the entropy of its arrangements.", "°C": [200, 300, 400], "forward": {"rev-vdW-DF2_zero_point_change_to_the_top_eV": -0.15, "rev-vdW-DF2_prefactor_over_the_top_at_300_°C_per_s": "9.2e+11", "log10_rate_constant_per_s": {"rev-vdW-DF2": [-0.7, 1.5, 3.1], "r²SCAN+rVV10": [-0.2, 1.9, 3.5], "optB88-vdW": [-2.1, 0.4, 2.1], "RPBE": [-5.6, -2.5, -0.3], "range": [5.4, 4.4, 3.8], "range_without_RPBE": [1.9, 1.5, 1.4]}}, "backward": {"rev-vdW-DF2_zero_point_change_to_the_top_eV": -0.02, "rev-vdW-DF2_prefactor_over_the_top_at_300_°C_per_s": "1.1e+13", "log10_rate_constant_per_s": {"rev-vdW-DF2": [4.7, 6.2, 7.3], "r²SCAN+rVV10": [3.5, 5.2, 6.4], "optB88-vdW": [5.2, 6.6, 7.6], "RPBE": [5.6, 6.9, 7.9], "range": [2.1, 1.7, 1.5], "range_without_RPBE": [1.7, 1.4, 1.2]}}, "from_the_gas": {"about": "Of an ideal gas that is trapped at every collision, and then either leaves or takes this step, on 15 sites a nm². It assumes a free way to where the path begins, which may be a ready hole in the layer, so the real chance may be orders of magnitude lower.", "collisions_per_site_and_s_at_10_Pa": [6500.0, 5900.0, 5400.0], "log10_chance_per_collision_if_the_way_in_is_free": {"rev-vdW-DF2": [-4.9, -4.8, -4.6], "r²SCAN+rVV10": [-2.0, -2.4, -2.6], "optB88-vdW": [-5.5, -5.2, -5.0], "RPBE": [-21.5, -18.4, -16.3], "range": [19.5, 16.0, 13.7], "range_without_RPBE": [3.5, 2.8, 2.4]}}}, "in_rev-vdW-DF2": {"apart": {"CH3CH2I*": "I to 1 Ru", "CH3CHI*": "C to 1 Ru; I to 2 Ru", "H*": "H to 3 Ru"}, "along_the_path": {"before": {"eV_against_the_top_on_the_structures_mesh": -1.26, "parting_C5–H7_Å": 1.1, "bonded": "I to 1 Ru"}, "top": {"eV_against_the_top_on_the_structures_mesh": 0.0, "parting_C5–H7_Å": 1.45, "bonded": "C to 1 Ru; H to 1 Ru; I to 1 Ru"}, "after": {"eV_against_the_top_on_the_structures_mesh": -0.42, "parting_C5–H7_Å": 2.3, "bonded": "C to 1 Ru; H to 3 Ru; I to 1 Ru"}}, "at_the_top": {"bonds_to_the_slab_Å": {"C5–Ru(s)": [2.31], "H7–Ru(s)": [1.69], "I8–Ru(s)": [2.68]}, "own_bonds_Å": {"C1–H2": 1.1, "C1–H3": 1.1, "C1–H4": 1.1, "C1–C5": 1.51, "C5–H6": 1.1, "C5–I8": 2.28}, "bader_charge_e": 0.2, "bader_charges_e": {"C1": 0.03, "H2": 0.06, "H3": 0.04, "H4": 0.02, "C5": -0.24, "H6": 0.11, "H7": -0.0, "I8": 0.18}, "work_function_eV": {"the_layer_alone": 6.38, "with_it": 5.2}, "wavenumbers_cm-1": "700i 55 64 117 141 190 232 294 357 457 574 929 1001 1023 1111 1215 1355 1407 1431 1722 2927 2991 3025 3046", "to_the_nearest_spectators_Å": ["H6–O(l) 2.08", "H7–O(l) 3.03", "I8–O(l) 3.22"]}}, "notes": ["The clean face's top is no saddle."], "doubts": ["The barrier to getting through the layer from the gas has no estimate here, and may be what limits this step."], "run_times": ["a search for a fragment's layers with the learned potential PET-MAD (82 atoms): 707 s on 16 vCPUs (AMD EPYC).", "anneals by molecular dynamics, and relaxations with a learned potential, and not DFT (74 atoms): 107 s on one shared H100.", "relaxations with a learned potential, and not DFT (74 atoms): 1 s on one shared H100.", "rev-vdW-DF2 relaxation of a slab in our DFT code, 5 runs (74 atoms): 36 to 58 s each on 16 vCPUs (AMD EPYC, Intel Xeon).", "rev-vdW-DF2 single point on a slab in our DFT code, with a search for lower electronic states, 4 runs (74 to 82 atoms): 19 to 303 s each on 16 vCPUs (AMD EPYC).", "a search for a fragment's poses with the learned potential PET-MAD (72 atoms): 176 s on 16 vCPUs (AMD EPYC).", "a search for a step's saddles with the learned potential PET-MAD, 2 runs (72 to 82 atoms): 1,699 to 2,262 s each on 16 vCPUs (AMD EPYC, Intel Xeon).", "a search for a fragment's poses among spectators with the learned potential PET-MAD (82 atoms): 240 s on 16 vCPUs (Intel Xeon).", "rev-vdW-DF2 search for a saddle and its ends in our DFT code, with the learned potential PET-MAD choosing the steps (82 atoms): 669 s on 16 vCPUs (AMD EPYC).", "r²SCAN+rVV10 single point on a slab in our DFT code, with a search for lower electronic states, 2 runs (74 to 82 atoms): 116 to 198 s each on 16 vCPUs (AMD EPYC).", "optB88-vdW single point on a slab in our DFT code, with a search for lower electronic states, 2 runs (74 to 82 atoms): 38 to 60 s each on 16 vCPUs (AMD EPYC).", "RPBE single point on a slab in our DFT code, with a search for lower electronic states, 2 runs (74 to 82 atoms): 33 to 45 s each on 16 vCPUs (AMD EPYC).", "rev-vdW-DF2 force constants of an adsorbate by finite differences in our DFT code, 2 runs (82 atoms): 712 to 728 s each on 16 vCPUs (Intel Xeon)."]}